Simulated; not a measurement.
{"formula": "U4CoGa12", "space_group": "Im-3m", "property": "magnetic ground state among collinear orders", "method": {"name": "r²SCAN", "program": "dft", "known_error": "On compounds of Ce, Yb and the actinides in our tests, it told rightly whether a magnet has a net moment or is an antiferromagnet in 29 of 41, and gave moments to 30 of 43 that have no magnetic order."}, "notes": ["The moments are spins alone, and a site's is that within a sphere whose radius is about 0.4 of its atom's shortest bond.", "The values with spin–orbit coupling rest on a further run, with no atom moved and the spins started along c. All the others leave it out.", "A partly filled 5f shell has several states in r²SCAN, and a calculation can end in one that is up to 0.1 eV per atom above the lowest, with another gap and another ranking of the magnetic orders. In our tests, r²SCAN's volumes for metals with moments on uranium ran from 4% too small to 7% too large.", "The moments on uranium are the spins alone, without the orbital moment, which opposes the spin and is usually as large or larger. The real moments on uranium, and their order, may be quite different, and in many such metals they vanish.", "The fillings of the 5f orbitals in these states weren't compared, so some of the difference between them may not be a coupling of the spins.", "DFT can miss strong correlation in the 5f bands of uranium, so the real states at the Fermi level may be quite different.", "r²SCAN can give a metal moments that are too large, or that the real one lacks, and can choose the wrong order."], "caution": "Some of these results are doubtful; see the notes after them.", "values": {"magnetic_order": "antiferromagnetic", "kind_of_order_is_decided_in_this_method": true, "net_moment_μB_per_formula_unit": 0.0, "site_moments_μB": {"U": [2.28, -2.28]}, "with_spin_orbit": {"sizes_of_spin_moments_μB": {"U": 2.13}}, "without_it_on_the_same_k_points": {"sizes_of_spin_moments_μB": {"U": 2.29}}, "list_of_orders": [{"order": "spins opposed in half of the Co–U pairs at 3.72 Å and all of the U–U pairs at 4.29 Å (0.3 μB on Co)", "energy_meV_per_magnetic_atom": -71}, {"order": "spins opposed in 2/3 of the U–U pairs at 4.29 Å", "energy_meV_per_magnetic_atom": -42}, {"order": "spins opposed in 1/4 of the Co–U pairs at 3.72 Å and half of the U–U pairs at 4.29 Å (0.6 μB on Co)", "energy_meV_per_magnetic_atom": -30}, {"order": "parallel spins (0.9 μB on Co)", "energy_meV_per_magnetic_atom": 0}]}, "structure": {"cell": {"a": 8.551}, "sites": [["U", "8c", 0.25, 0.25, 0.25], ["Co", "2a", 0, 0, 0], ["Ga", "12d", 0.25, 0, 0.5], ["Ga", "12e", 0.2816, 0, 0]], "relaxed_in": "r²SCAN", "starting_structure": "a calculated one from the Materials Project"}, "ground_state": {"method": "r²SCAN", "program": "dft", "energy_above_hull_meV_per_atom": 0}, "notes_on_the_results": {"notes": ["By their coarse meshes of k-points, the list's energies can be several meV off.", "Spins are opposed in all of the U–U pairs at 4.28 Å and in none at 6.05 Å. The spins form alternating (111) layers, 2.5 Å apart.", "This is the lowest state found from eight collinear starts. The list's distances and energies, per U, are from rougher runs with fewer k-points, on the structure relaxed from parallel spins. The order that ends lowest has all of U–U at 4.29 Å opposed. With the two compared states relaxed and with the full k-points, this state lies 71 meV per U below parallel spins. The list leaves out further states, from +17.9 up."]}}